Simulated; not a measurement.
{"formula": "SnO(SO4)", "space_group": "C2/c", "property": "surface energy and band edges", "of": {"face": "(0 1 0)", "termination": "2 O, with S at 0.86 Å, 2 O at 1.70 Å, O at 2.90 Å and 2 Sn at 3.64 Å beneath it as cut"}, "method": {"name": "r²SCAN on a slab, with HSE06 for the band edges that are marked so", "program": "dft", "known_error": "In our tests on ten faces, ionisation energies were on average 0.4 eV off in HSE06 and 0.8 in r²SCAN, and up to 1.1 and 1.7 too low (MgO), and seven faces' affinities 0.3 and 0.4 eV off on average, and up to 0.9 and 1.2; the surface energy is untested."}, "notes": ["The band edges are the crystal's own, and leave out the face's states in the gap.", "The cut isn't flat, but goes round some atoms.", "The cut breaks 9.0 Sn–O (2.16 Å) bonds per nm², for the two new faces together.", "The slab is bare and stoichiometric. A learned potential (PET-OMat) chose its cut and starting positions, from which r²SCAN relaxed it, with its middle held. A reconstruction may have been missed.", "The values leave out spin–orbit coupling.", "The remaining notes are on the crystal's structure and ground state.", "The gap in r²SCAN is typically 20 to 30% too narrow, by our tests."], "values": {"surface_energy_J_per_m2": 1.01, "ionisation_energy_eV": 11.1, "electron_affinity_eV": 7.36, "ionisation_energy_hse06_eV": 12.15, "electron_affinity_hse06_eV": 7.21, "gap_at_face_eV": 1.76, "filled_surface_states_above_valence_top_eV": 1.84, "empty_surface_states_below_conduction_bottom_eV": 0.14, "tensile_surface_stress_averaged_over_directions_N_per_m": 0.5, "outer_atoms_move_out_from_slab_middle_A": {"O": -0.13}}, "structure": {"cell": {"a": 6.978, "b": 8.288, "c": 7.085, "beta": 115.76}, "sites": [["Sn", "4a", 0, 0, 0], ["S", "4e", 0, 0.3361, 0.25], ["O", "4e", 0, 0.9103, 0.25], ["O", "8f", 0.0891, 0.2345, 0.1355], ["O", "8f", 0.1696, 0.4394, 0.4004]], "relaxed_in": "r²SCAN", "starting_structure": "a calculated one from the Alexandria database", "slab": {"atoms": 70, "thickness_A": 20.7, "surface_cell": {"a": 7.09, "b": 6.98, "gamma": 64.2}}}, "ground_state": {"method": "r²SCAN", "program": "dft", "energy_above_hull_meV_per_atom": 24, "magnetic_order": "none"}, "run_times": {"this_property": ["The learned potential PET-OMat, first guess at the structure, which DFT may not use (14 atoms): 12 s on 4 vCPUs (Intel Xeon).", "The learned potential PET-OMat, screening and relaxations of candidate slabs, 3 runs (at most 128 atoms): from 1.8 min (1 face) to 8.6 min (13 faces) on 16 vCPUs (AMD EPYC), summing to 14 min.", "r²SCAN relaxation in a fixed cell, 6 runs (cell with vacuum): from 13 s (42 atoms, 9 k-points, 7 steps) to 41 s (56 atoms, 9 k-points, 8 steps) on 16 vCPUs, summing to 2.7 min.", "r²SCAN single point, 7 runs (cell with vacuum): from 9 s (42 atoms, 6 k-points) to 30 s (56 atoms, 12 k-points) on 16 vCPUs (Intel Xeon), summing to 2.0 min.", "r²SCAN single point, 5 runs: from 7 s (14 atoms, 60 k-points) to 44 s (56 atoms, 4 k-points, cell with vacuum) on 4 vCPUs (Intel Xeon), summing to 1.8 min.", "r²SCAN single point with band energies, 3 runs (cell with vacuum): from 40 s (56 atoms, 12 k-points, bands at 29 k-points) to 63 s (70 atoms, 9 k-points, bands at 20 k-points) on 16 vCPUs (Intel Xeon), summing to 2.5 min.", "r²SCAN single point with band energies, 2 runs (14 atoms, bands at 1 k-point): 5 s (30 k-points) and 6 s (45 k-points) on 4 vCPUs (Intel Xeon).", "HSE06 single point with band energies (14 atoms, 30 k-points, bands at 1 k-point): 8 s on 16 vCPUs (Intel Xeon).", "HSE06 single point, 3 runs (cell with vacuum): from 35 s (42 atoms, 4 k-points) to 66 s (56 atoms, 4 k-points) on 16 vCPUs (Intel Xeon), summing to 2.6 min.", "Together these used 6.4 vCPU-hours.", "These runs were for 3 cuts of its faces together."]}}